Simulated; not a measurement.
{"formula": "K4NaPu3O12", "space_group": "Im-3m", "property": "magnetic ground state among collinear orders", "method": {"name": "r²SCAN", "program": "dft", "known_error": "On compounds of Ce, Yb and the actinides in our tests, it told rightly whether a magnet has a net moment or is an antiferromagnet in 29 of 41, and gave moments to 30 of 43 that have no magnetic order."}, "notes": ["The moments are spins alone, and a site's is that within a sphere whose radius is about 0.4 of its atom's shortest bond.", "A label such as O1 counts that element's sites, in the structure's order.", "The values with spin–orbit coupling rest on a further run, with no atom moved and the spins started along c. All the others leave it out. A small change in an actinide's spin doesn't show that the coupling matters little.", "A partly filled 5f shell has several states in r²SCAN, and a calculation can end in one that is up to 0.1 eV per atom above the lowest, with another gap and another ranking of the magnetic orders.", "The moments on plutonium are the spins alone, without the orbital moment, which opposes the spin and is usually as large or larger. The real moments on plutonium, and their order, may be quite different, or they may vanish.", "r²SCAN puts the filled 5f levels of plutonium too high and the empty ones too low, so the real gap may be much wider than r²SCAN's, as it was by 1.5 to 2 eV in our tests of three dioxides.", "With spin–orbit coupling a gap in r²SCAN is usually too narrow, so it needn't be nearer the real one than the gap without."], "caution": "Some of these results are doubtful; see the notes after them.", "values": {"magnetic_order": "ferrimagnetic", "kind_of_order_is_decided_in_this_method": true, "net_moment_μB_per_formula_unit": 3.0, "magnetisation_T": 0.11, "site_moments_μB": {"Pu": [1.8, -1.0], "O1": [0.02, -0.08], "O2": [0.04, -0.1]}, "with_spin_orbit": {"sizes_of_spin_moments_μB": {"Pu": {"from": 0.93, "to": 1.64}}, "net_spin_moment_μB_per_formula_unit": 2.75}, "without_it_on_the_same_k_points": {"sizes_of_spin_moments_μB": {"Pu": {"from": 1.0, "to": 1.8}}, "net_spin_moment_μB_per_formula_unit": 3.0}, "list_of_orders_from_another_structure_or_filling": [{"order": "the ground state's order (spins opposed in 2/3 of the Pu–Pu pairs at 4.26 Å and 2/3 at 6.03 Å)", "energy_meV_per_magnetic_atom": -3.8}, {"order": "spins opposed in 1/3 of the Pu–Pu pairs at 4.26 Å and half at 6.03 Å", "energy_meV_per_magnetic_atom": -1.6}, {"order": "parallel spins", "energy_meV_per_magnetic_atom": 0}, {"order": "spins opposed in all of the Pu–Pu pairs at 4.26 Å and none at 6.03 Å", "energy_meV_per_magnetic_atom": 3.8}]}, "structure": {"cell": {"a": 8.526}, "sites": [["K", "8c", 0.25, 0.25, 0.25], ["Na", "2a", 0, 0, 0], ["Pu", "6b", 0, 0.5, 0.5], ["O", "12d", 0.25, 0, 0.5], ["O", "12e", 0.2823, 0, 0]], "relaxed_in": "r²SCAN", "starting_structure": "a calculated one from the Alexandria database"}, "ground_state": {"method": "r²SCAN", "program": "dft", "energy_above_hull_meV_per_atom": 0}, "notes_on_the_results": {"notes": ["By their coarse meshes of k-points, the list's energies can be several meV off.", "The runs in the list of orders had another structure, spin state or filling of the orbitals than the ground state, so their energies don't measure the coupling of its spins.", "Spins are opposed in 2/3 of the Pu–Pu pairs at 4.26 Å and in 2/3 at 6.03 Å. The pairs that O bridges at over 140° are Pu–O–Pu at 4.26 Å (180°), 2/3 opposed.", "This is the lowest state found from 21 collinear starts. The list's distances and energies, per Pu, are from rougher runs with fewer k-points, on one structure close to the final one. With the two compared states relaxed and with the full k-points, this state lies 3.8 meV per Pu below parallel spins. The list leaves out further states, from +6.5 up.", "Parallel spins gain 61 meV per Pu on leaving the crystal's symmetry, under which the electrons share a degenerate level's orbitals equally. That comes from filling some of those orbitals rather than others, together with the distortion, and mostly from the filling if the atoms hardly move. The comparison of the orders allows for it.", "Spin–orbit coupling, which the search of orders leaves out, splits an f shell's levels by itself, so the real crystal may gain nothing by distorting.", "A distortion to a lower symmetry shifts atoms by up to 0.07 Å, which is averaged out in the structure that is given. Before that averaging, 2/3 of Pu has 6 O (2 at 1.85, 2 at 2.13 and 2 at 2.20 Å) and 1/3 has 6 O (2 at 1.87 and 4 at 2.06 Å)."]}}